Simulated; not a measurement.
{"formula": "Ba4TiSb4", "space_group": "P4_2/nmc", "property": "shifts of the vibrations at Γ with pressure", "method": {"name": "harmonic modes at Γ, from force constants by displacements in r²SCAN+rVV10, in cells with 2% less and more volume, with the shape and atoms relaxed", "program": "The DFT code, with our own scripts for the modes and their slopes", "known_error": "In our tests on 14 insulators without moments, half of 62 measured slopes, all under 10 cm⁻¹ per GPa, were met within 0.4, and nine in ten within 1.1."}, "notes": ["A Grüneisen parameter is −d ln ν/d ln V, and a slope is that times the frequency over the bulk modulus, both at zero pressure and 0 K.", "Under 50 cm⁻¹ neither a Grüneisen parameter nor a slope counts as a value, since a small error in the forces can change them much.", "In our tests, two codes' Grüneisen parameters differed by up to 0.15 for lines above 170 cm⁻¹, and mostly by up to 0.4 for those from 90 to 150, and none under 90 was compared. For a line near 90 cm⁻¹ that pressure softens fast, they were −5.9 and −4.4.", "Polar modes are taken at their transverse frequencies.", "The values leave out spin–orbit coupling.", "The remaining notes are on the crystal's structure and ground state.", "Without spin–orbit coupling, a narrow gap in r²SCAN+rVV10 of a compound of Sb, Te, Hg or Tl can be too wide as well as too narrow.", "With spin–orbit coupling a gap in r²SCAN+rVV10 is usually too narrow, so it needn't be nearer the real one than the gap without."], "structure": {"origin_choice": 2, "cell": {"a": 9.975, "c": 7.267}, "sites": [["Ba", "8g", 0.25, 0.0228, 0.5653], ["Ti", "2a", 0.75, 0.25, 0.75], ["Sb", "8g", 0.25, 0.5249, 0.0484]], "relaxed_in": "r²SCAN+rVV10", "starting_structure": "a calculated one from the Alexandria database"}, "values": {"highest_mode_slope_cm-1_per_GPa": 6.3, "highest_mode_gruneisen_parameter": 0.82, "least_gruneisen_parameter_of_modes_from_50_cm-1": -0.4, "modes": [{"frequency_cm-1": 28, "symmetry": "A2g", "allowed_in": "neither Raman nor infrared", "gruneisen_parameter": null, "slope_cm-1_per_GPa": null, "kinetic_energy_and_motion": "Ba 54%, Sb 46%"}, {"frequency_cm-1": 40, "symmetry": "Eu", "allowed_in": "infrared", "gruneisen_parameter": null, "slope_cm-1_per_GPa": null, "kinetic_energy_and_motion": "Sb 56%, Ba 44%; turns TiSb₄ groups"}, {"frequency_cm-1": 45, "symmetry": "B1g", "allowed_in": "Raman", "gruneisen_parameter": null, "slope_cm-1_per_GPa": null, "kinetic_energy_and_motion": "Sb 61%, Ba 34%; shifts TiSb₄ groups"}, {"frequency_cm-1": 48, "symmetry": "Eg", "allowed_in": "Raman", "gruneisen_parameter": null, "slope_cm-1_per_GPa": null, "kinetic_energy_and_motion": "Ba 59%, Sb 41%"}, {"frequency_cm-1": 56, "symmetry": "A1g", "allowed_in": "Raman", "gruneisen_parameter": 0.1, "slope_cm-1_per_GPa": 0.1, "kinetic_energy_and_motion": "Ba 71%, Sb 29%"}, {"frequency_cm-1": 60, "symmetry": "Eu", "allowed_in": "infrared", "gruneisen_parameter": 1.0, "slope_cm-1_per_GPa": 1.8, "kinetic_energy_and_motion": "Ba 78%, Sb 22%"}, {"frequency_cm-1": 60, "symmetry": "B1u", "allowed_in": "neither Raman nor infrared", "gruneisen_parameter": 1.4, "slope_cm-1_per_GPa": 2.4, "kinetic_energy_and_motion": "Ba 82%, Sb 18%"}, {"frequency_cm-1": 61, "symmetry": "B2g", "allowed_in": "Raman", "gruneisen_parameter": -0.4, "slope_cm-1_per_GPa": -0.7, "kinetic_energy_and_motion": "Ba 60%, Sb 40%"}, {"frequency_cm-1": 61, "symmetry": "A1u", "allowed_in": "neither Raman nor infrared", "gruneisen_parameter": 2.0, "slope_cm-1_per_GPa": 3.5, "kinetic_energy_and_motion": "Ba 95%"}, {"frequency_cm-1": 65, "symmetry": "B1g", "allowed_in": "Raman", "gruneisen_parameter": 0.7, "slope_cm-1_per_GPa": 1.4, "kinetic_energy_and_motion": "Ba 80%, Sb 20%"}, {"frequency_cm-1": 67, "symmetry": "Eg", "allowed_in": "Raman", "gruneisen_parameter": 1.6, "slope_cm-1_per_GPa": 3.1, "kinetic_energy_and_motion": "Ba 63%, Sb 29%"}, {"frequency_cm-1": 71, "symmetry": "B1u", "allowed_in": "neither Raman nor infrared", "gruneisen_parameter": 2.1, "slope_cm-1_per_GPa": 4.4, "kinetic_energy_and_motion": "Sb 82%, Ba 18%; turns TiSb₄ groups"}, {"frequency_cm-1": 76, "symmetry": "B2u", "allowed_in": "neither Raman nor infrared", "gruneisen_parameter": 0.2, "slope_cm-1_per_GPa": 0.5, "kinetic_energy_and_motion": "Ba 70%, Sb 30%"}, {"frequency_cm-1": 76, "symmetry": "Eg", "allowed_in": "Raman", "gruneisen_parameter": 1.8, "slope_cm-1_per_GPa": 4.0, "kinetic_energy_and_motion": "Ba 62%, Sb 38%"}, {"frequency_cm-1": 81, "symmetry": "A2u", "allowed_in": "infrared", "gruneisen_parameter": 1.9, "slope_cm-1_per_GPa": 4.6, "kinetic_energy_and_motion": "Ba 74%, Sb 22%"}, {"frequency_cm-1": 82, "symmetry": "Eg", "allowed_in": "Raman", "gruneisen_parameter": 1.9, "slope_cm-1_per_GPa": 4.5, "kinetic_energy_and_motion": "Sb 57%, Ba 41%; turns TiSb₄ groups"}, {"frequency_cm-1": 83, "symmetry": "A1g", "allowed_in": "Raman", "gruneisen_parameter": 1.1, "slope_cm-1_per_GPa": 2.6, "kinetic_energy_and_motion": "Ba 65%, Sb 35%"}, {"frequency_cm-1": 88, "symmetry": "A1u", "allowed_in": "neither Raman nor infrared", "gruneisen_parameter": 1.3, "slope_cm-1_per_GPa": 3.3, "kinetic_energy_and_motion": "Sb 95%; bends TiSb₄ groups"}, {"frequency_cm-1": 90, "symmetry": "Eu", "allowed_in": "infrared", "gruneisen_parameter": 2.2, "slope_cm-1_per_GPa": 5.8, "kinetic_energy_and_motion": "Sb 51%, Ba 48%"}, {"frequency_cm-1": 90, "symmetry": "A2g", "allowed_in": "neither Raman nor infrared", "gruneisen_parameter": 2.1, "slope_cm-1_per_GPa": 5.6, "kinetic_energy_and_motion": "Sb 54%, Ba 46%"}, {"frequency_cm-1": 92, "symmetry": "Eg", "allowed_in": "Raman", "gruneisen_parameter": 1.3, "slope_cm-1_per_GPa": 3.5, "kinetic_energy_and_motion": "Ba 50%, Sb 46%"}, {"frequency_cm-1": 93, "symmetry": "B2u", "allowed_in": "neither Raman nor infrared", "gruneisen_parameter": 1.7, "slope_cm-1_per_GPa": 4.8, "kinetic_energy_and_motion": "Sb 64%, Ba 36%; bends TiSb₄ groups"}, {"frequency_cm-1": 95, "symmetry": "Eu", "allowed_in": "infrared", "gruneisen_parameter": 1.5, "slope_cm-1_per_GPa": 4.3, "kinetic_energy_and_motion": "Sb 61%, Ba 30%"}, {"frequency_cm-1": 97, "symmetry": "A2u", "allowed_in": "infrared", "gruneisen_parameter": 1.4, "slope_cm-1_per_GPa": 3.9, "kinetic_energy_and_motion": "Ba 62%, Sb 37%"}, {"frequency_cm-1": 99, "symmetry": "B1g", "allowed_in": "Raman", "gruneisen_parameter": 1.5, "slope_cm-1_per_GPa": 4.4, "kinetic_energy_and_motion": "Sb 62%, Ba 30%"}, {"frequency_cm-1": 99, "symmetry": "Eg", "allowed_in": "Raman", "gruneisen_parameter": 1.4, "slope_cm-1_per_GPa": 4.2, "kinetic_energy_and_motion": "Sb 73%, Ba 23%; bends TiSb₄ groups"}, {"frequency_cm-1": 100, "symmetry": "B2u", "allowed_in": "neither Raman nor infrared", "gruneisen_parameter": 1.3, "slope_cm-1_per_GPa": 3.9, "kinetic_energy_and_motion": "Ba 90%"}, {"frequency_cm-1": 101, "symmetry": "B2g", "allowed_in": "Raman", "gruneisen_parameter": 2.0, "slope_cm-1_per_GPa": 6.0, "kinetic_energy_and_motion": "Sb 60%, Ba 40%; bends TiSb₄ groups"}, {"frequency_cm-1": 102, "symmetry": "A1g", "allowed_in": "Raman", "gruneisen_parameter": 1.9, "slope_cm-1_per_GPa": 5.7, "kinetic_energy_and_motion": "Ba 61%, Sb 39%"}, {"frequency_cm-1": 102, "symmetry": "Eu", "allowed_in": "infrared", "gruneisen_parameter": 1.6, "slope_cm-1_per_GPa": 4.9, "kinetic_energy_and_motion": "Sb 50%, Ba 49%"}, {"frequency_cm-1": 103, "symmetry": "B1g", "allowed_in": "Raman", "gruneisen_parameter": 1.9, "slope_cm-1_per_GPa": 5.8, "kinetic_energy_and_motion": "Ba 55%, Sb 43%"}, {"frequency_cm-1": 108, "symmetry": "A2u", "allowed_in": "infrared", "gruneisen_parameter": 1.1, "slope_cm-1_per_GPa": 3.4, "kinetic_energy_and_motion": "Sb 81%; bends TiSb₄ groups"}, {"frequency_cm-1": 154, "symmetry": "A1g", "allowed_in": "Raman", "gruneisen_parameter": 1.1, "slope_cm-1_per_GPa": 4.9, "kinetic_energy_and_motion": "Sb 96%; stretches Ti–Sb symmetrically"}, {"frequency_cm-1": 156, "symmetry": "B2u", "allowed_in": "neither Raman nor infrared", "gruneisen_parameter": 1.0, "slope_cm-1_per_GPa": 4.6, "kinetic_energy_and_motion": "Sb 96%; stretches Ti–Sb symmetrically"}, {"frequency_cm-1": 261, "symmetry": "A2u", "allowed_in": "infrared", "gruneisen_parameter": 0.73, "slope_cm-1_per_GPa": 5.6, "kinetic_energy_and_motion": "Ti 83%, Sb 15%; stretches Ti–Sb antisymmetrically"}, {"frequency_cm-1": 261, "symmetry": "B1g", "allowed_in": "Raman", "gruneisen_parameter": 0.76, "slope_cm-1_per_GPa": 5.8, "kinetic_energy_and_motion": "Ti 85%; stretches Ti–Sb antisymmetrically"}, {"frequency_cm-1": 261, "symmetry": "Eu", "allowed_in": "infrared", "gruneisen_parameter": 0.84, "slope_cm-1_per_GPa": 6.5, "kinetic_energy_and_motion": "Ti 84%; stretches Ti–Sb antisymmetrically"}, {"frequency_cm-1": 262, "symmetry": "Eg", "allowed_in": "Raman", "gruneisen_parameter": 0.82, "slope_cm-1_per_GPa": 6.3, "kinetic_energy_and_motion": "Ti 84%, Sb 15%; stretches Ti–Sb antisymmetrically"}], "bulk_modulus_GPa": 34, "percent_change_of_axes_for_1_percent_of_volume": {"a": 0.32, "c": 0.36}}, "ground_state": {"method": "r²SCAN+rVV10", "program": "dft", "energy_above_hull_meV_per_atom": 17, "magnetic_order": "none"}, "notes_on_the_results": {"notes": ["A separate calculation of its harmonic spectrum, by frozen waves, found no imaginary mode at its own wavevectors.", "The remaining notes are on the crystal's structure and ground state.", "Another structure of this formula, one built by analogy with a form of Ba₄TiAs₄, in space group P-43n, lies 17 meV per atom below the crystal."]}, "run_times": {"this_property": ["r²SCAN+rVV10 relaxation in a fixed cell, 5 runs (18 atoms, 54 k-points): from 13 s (1 step) to 23 s (3 steps) on 16 vCPUs (AMD EPYC), summing to 96 s.", "r²SCAN+rVV10 finite-difference Γ-point phonons with their ground state, 4 runs (18 atoms): from 3.6 min (54 k-points) to 12 min (175 k-points) on 16 vCPUs (Intel Xeon), summing to 37 min.", "Together these used 10 vCPU-hours."]}}